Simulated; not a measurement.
{"formula": "C4H10Sb", "space_group": "P-1", "property": "effective masses", "method": {"name": "r²SCAN+rVV10 without spin–orbit coupling or phonons, as the bare bands' conductivity masses, averaged over each edge's carriers at 300 K", "program": "The DFT code and BoltzTraP2 26.3.1", "known_error": "We have no test on crystals of molecules, whose masses depend strongly on the functional, and whose real carriers often hop as small polarons."}, "notes": ["A carrier's mass is the harmonic mean over directions.", "The distance to the next band is the least at one k-point, among the states within 0.1 eV of the edge.", "Values are capped at 50 mₑ. A heavier mass is only rough, and the interpolation's noise can make it far too light.", "Coordinates of k are in the reciprocal axes of the conventional cell."], "caution": "The crystal's structure or ground state is in some doubt; see the notes after the results.", "values": {"electron_mass_mₑ": 0.22, "electron_masses_by_direction_mₑ": {"along a": 0.076, "at 8° from [011]": 2.6, "at 18° from [01−1]": "over 50"}, "electron_density_of_states_mass_mₑ": 1.7, "effective_density_of_conduction_states_at_300_K_per_cm3": 5.5e+19, "conduction_bottom_at": "zone-boundary point k = (0.5, −0.5, 0.5)", "distance_to_the_next_conduction_band_eV": 0.01, "hole_mass_mₑ": 0.27, "hole_masses_by_direction_mₑ": {"at 2° from a": 0.093, "at 8° from [011]": 2.0, "at 18° from [01−1]": 44}, "hole_density_of_states_mass_mₑ": 1.3, "effective_density_of_valence_states_at_300_K_per_cm3": 3.6e+19, "valence_top_at": "zone-boundary point k = (0.5, 0, 0)", "distance_to_the_next_valence_band_eV": 0.05}, "structure": {"cell": {"a": 6.341, "b": 8.704, "c": 11.503, "alpha": 109.9, "beta": 92.09, "gamma": 100.67}, "sites": [["C", "2i", 0.1079, 0.2224, 0.0238], ["C", "2i", 0.1771, 0.6631, 0.4776], ["C", "2i", 0.2168, 0.1522, 0.3416], ["C", "2i", 0.2427, 0.1535, 0.9192], ["C", "2i", 0.2696, 0.8164, 0.4464], ["C", "2i", 0.292, 0.6129, 0.7924], ["C", "2i", 0.3132, 0.5053, 0.8703], ["C", "2i", 0.3384, 0.0275, 0.261], ["Sb", "2i", 0.221, 0.2388, 0.7612], ["Sb", "2i", 0.2341, 0.7668, 0.2471], ["H", "2i", 0.065, 0.8202, 0.0067], ["H", "2i", 0.0036, 0.6202, 0.4492], ["H", "2i", 0.0475, 0.126, 0.3048], ["H", "2i", 0.1421, 0.359, 0.0601], ["H", "2i", 0.1238, 0.598, 0.7575], ["H", "2i", 0.1396, 0.1824, 0.1021], ["H", "2i", 0.1928, 0.9204, 0.4927], ["H", "2i", 0.2009, 0.017, 0.8806], ["H", "2i", 0.2195, 0.1523, 0.4367], ["H", "2i", 0.2164, 0.5335, 0.9486], ["H", "2i", 0.2007, 0.6888, 0.5777], ["H", "2i", 0.2537, 0.5586, 0.4317], ["H", "2i", 0.2882, 0.2796, 0.3473], ["H", "2i", 0.3311, 0.0263, 0.1656], ["H", "2i", 0.3526, 0.7459, 0.8461], ["H", "2i", 0.3835, 0.5808, 0.7118], ["H", "2i", 0.4148, 0.1892, 0.9525], ["H", "2i", 0.4428, 0.8578, 0.4748], ["H", "2i", 0.4808, 0.5246, 0.9074], ["H", "2i", 0.5093, 0.0601, 0.2964]], "relaxed_in": "r²SCAN+rVV10", "starting_structure": "a measured one from the Crystallography Open Database"}, "ground_state": {"method": "r²SCAN+rVV10", "program": "dft", "energy_above_hull_meV_per_atom": 109, "magnetic_order": "none"}, "notes_on_the_results": {"notes": ["The conduction band comes within 0.02 eV of its bottom at the zone-boundary point k = (0.5, 0, 0) too.", "Electrons, whose edge lies at the zone-boundary point k = (0.5, −0.5, 0.5): 0.076 mₑ along a, 2.57 at 8° from [011] and 400 at 18° from [01−1], with a harmonic mean of 0.22. Their band comes within 0.02 eV of that edge at the zone-boundary point k = (0.5, 0, 0), where the gap counts as direct. Their density-of-states mass, with all bands and valleys, is 1.69 mₑ. At the edge's own wavevector, the next band lies 0.20 eV higher. Among the states within 0.1 eV of the edge, that vertical distance falls to about 0.01 eV.", "The remaining notes are on the crystal's structure and ground state.", "Its volume ends 6% smaller than in the measured structure from which it began. The calculation leaves out thermal and zero-point expansion.", "In our tests on crystals of molecules, so narrow a gap in r²SCAN+rVV10 was typically 25 to 40% narrower than HSE06's, which may itself be too narrow."]}, "run_times": {"this_property": ["r²SCAN+rVV10 single point with band energies, 7 runs (60 atoms, 24 k-points): from 12 s (bands at 20 k-points) to 78 s (bands at 320 k-points) on 16 vCPUs (Intel Xeon), summing to 4.4 min.", "BoltzTraP2, band interpolation and Boltzmann transport (60 atoms, 4 bands, 525 irreducible k-points): 27 s on 4 vCPUs (AMD EPYC).", "Together these used 72 vCPU-minutes."]}}